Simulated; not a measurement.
{"formula": "SrNi2V2O8", "space_group": "I4_1cd", "property": "infrared spectrum", "method": {"name": "r²SCAN+U (U = 2.4 eV on Ni and 1 eV on V), from the harmonic vibrations at Γ and the Born charges, with those charges from Berry phases, and with the electronic permittivity in HSE06", "program": "dft", "known_error": "In our tests of r²SCAN on 200 measured infrared and Raman lines of 41 crystals, half of the frequencies were within 1.6% and nine in ten within 7%, soft ones worst, but no intensity was compared with a measurement; none of those tests was on a magnet."}, "notes": ["In our tests HSE06's electronic permittivity was 5% below the measured one in MnO, and 7 to 25% below PBEsol+U's in four oxides.", "By symmetry, the optical modes are 19B1 + 19B2, seen in Raman spectra alone; 18A1 + 39E, seen in both Raman and infrared spectra; and 19A2, seen in neither.", "Only a few kinds of bond are examined in naming a mode's motion, so it may also stretch others.", "The lines are at their harmonic, transverse frequencies. Stability away from Γ wasn't calculated. Intensities are areas, averaged over directions and for a mole of the formula as it's written. A relative one has the largest as 100, and is null where symmetry forbids the line. Brackets give the direction of the field that is absorbed. Only the main shares of the kinetic energy are given.", "The remaining notes are on the crystal's structure and ground state.", "In our tests on oxides of divalent Mn or Ni, the gap in r²SCAN with a U was mostly too narrow, by up to 1.8 eV.", "r²SCAN+U can choose the wrong magnetic order, or give one to a crystal that really has none."], "values": {"infrared_active_lines": 57, "strongest_line_cm-1": 771, "its_intensity_km_per_mol": 3847, "total_intensity_km_per_mol": 9749, "highest_polar_longitudinal_frequency_cm-1": 925, "lines": [{"frequency_cm-1": 53, "symmetry": "A1 (∥ c)", "relative_intensity": 1, "raman_active": true, "kinetic_energy": "Sr 50%, O 23%, V 22%"}, {"frequency_cm-1": 73, "symmetry": "A2", "relative_intensity": null, "raman_active": false, "kinetic_energy": "O 44%, V 34%", "motion": "shifts VO₄ groups"}, {"frequency_cm-1": 74, "symmetry": "B1", "relative_intensity": null, "raman_active": true, "kinetic_energy": "Sr 97%"}, {"frequency_cm-1": 79, "symmetry": "E (⊥ c)", "relative_intensity": 0, "raman_active": true, "kinetic_energy": "Sr 83%"}, {"frequency_cm-1": 91, "symmetry": "B2", "relative_intensity": null, "raman_active": true, "kinetic_energy": "Sr 73%"}, {"frequency_cm-1": 93, "symmetry": "E (⊥ c)", "relative_intensity": 1, "raman_active": true, "kinetic_energy": "Sr 83%"}, {"frequency_cm-1": 103, "symmetry": "E (⊥ c)", "relative_intensity": 2, "raman_active": true, "kinetic_energy": "Sr 75%"}, {"frequency_cm-1": 111, "symmetry": "E (⊥ c)", "relative_intensity": 0, "raman_active": true, "kinetic_energy": "Sr 87%"}, {"frequency_cm-1": 113, "symmetry": "A2", "relative_intensity": null, "raman_active": false, "kinetic_energy": "Sr 85%"}, {"frequency_cm-1": 121, "symmetry": "A1 (∥ c)", "relative_intensity": 0, "raman_active": true, "kinetic_energy": "O 35%, Sr 28%, V 23%"}, {"frequency_cm-1": 129, "symmetry": "B2", "relative_intensity": null, "raman_active": true, "kinetic_energy": "O 43%, Ni 37%, V 19%"}, {"frequency_cm-1": 139, "symmetry": "A2", "relative_intensity": null, "raman_active": false, "kinetic_energy": "Ni 60%, O 32%"}, {"frequency_cm-1": 142, "symmetry": "B2", "relative_intensity": null, "raman_active": true, "kinetic_energy": "O 34%, V 24%, Sr 23%"}, {"frequency_cm-1": 143, "symmetry": "E (⊥ c)", "relative_intensity": 0, "raman_active": true, "kinetic_energy": "O 45%, V 30%, Ni 23%"}, {"frequency_cm-1": 143, "symmetry": "B1", "relative_intensity": null, "raman_active": true, "kinetic_energy": "Ni 49%, O 29%, V 22%"}, {"frequency_cm-1": 147, "symmetry": "E (⊥ c)", "relative_intensity": 0, "raman_active": true, "kinetic_energy": "O 42%, V 32%, Ni 21%", "motion": "shifts VO₄ groups"}, {"frequency_cm-1": 154, "symmetry": "A2", "relative_intensity": null, "raman_active": false, "kinetic_energy": "O 51%, Ni 29%, V 20%"}, {"frequency_cm-1": 157, "symmetry": "E (⊥ c)", "relative_intensity": 0, "raman_active": true, "kinetic_energy": "Ni 41%, O 32%, V 16%"}, {"frequency_cm-1": 158, "symmetry": "E (⊥ c)", "relative_intensity": 0, "raman_active": true, "kinetic_energy": "O 45%, Ni 32%, V 19%"}, {"frequency_cm-1": 163, "symmetry": "B1", "relative_intensity": null, "raman_active": true, "kinetic_energy": "Ni 50%, O 36%"}, {"frequency_cm-1": 164, "symmetry": "A1 (∥ c)", "relative_intensity": 0, "raman_active": true, "kinetic_energy": "Ni 55%, V 23%, O 22%"}, {"frequency_cm-1": 168, "symmetry": "A1 (∥ c)", "relative_intensity": 0, "raman_active": true, "kinetic_energy": "Ni 63%, O 29%"}, {"frequency_cm-1": 173, "symmetry": "B2", "relative_intensity": null, "raman_active": true, "kinetic_energy": "Ni 52%, O 39%"}, {"frequency_cm-1": 179, "symmetry": "B2", "relative_intensity": null, "raman_active": true, "kinetic_energy": "O 73%, V 23%"}, {"frequency_cm-1": 179, "symmetry": "E (⊥ c)", "relative_intensity": 0, "raman_active": true, "kinetic_energy": "Ni 57%, O 35%"}, {"frequency_cm-1": 185, "symmetry": "E (⊥ c)", "relative_intensity": 0, "raman_active": true, "kinetic_energy": "Ni 55%, O 31%"}, {"frequency_cm-1": 187, "symmetry": "B1", "relative_intensity": null, "raman_active": true, "kinetic_energy": "O 51%, Ni 32%, V 16%"}, {"frequency_cm-1": 195, "symmetry": "B1", "relative_intensity": null, "raman_active": true, "kinetic_energy": "Ni 43%, O 42%"}, {"frequency_cm-1": 195, "symmetry": "E (⊥ c)", "relative_intensity": 6, "raman_active": true, "kinetic_energy": "O 56%, V 21%"}, {"frequency_cm-1": 202, "symmetry": "A2", "relative_intensity": null, "raman_active": false, "kinetic_energy": "Ni 50%, O 46%"}, {"frequency_cm-1": 205, "symmetry": "A1 (∥ c)", "relative_intensity": 0, "raman_active": true, "kinetic_energy": "O 77%, Ni 18%", "motion": "turns VO₄ groups"}, {"frequency_cm-1": 208, "symmetry": "E (⊥ c)", "relative_intensity": 0, "raman_active": true, "kinetic_energy": "O 48%, V 29%, Ni 19%", "motion": "shifts VO₄ groups"}, {"frequency_cm-1": 209, "symmetry": "A2", "relative_intensity": null, "raman_active": false, "kinetic_energy": "Ni 48%, O 46%"}, {"frequency_cm-1": 209, "symmetry": "B2", "relative_intensity": null, "raman_active": true, "kinetic_energy": "V 49%, O 48%", "motion": "shifts VO₄ groups"}, {"frequency_cm-1": 217, "symmetry": "E (⊥ c)", "relative_intensity": 0, "raman_active": true, "kinetic_energy": "O 54%, Ni 31%"}, {"frequency_cm-1": 220, "symmetry": "B1", "relative_intensity": null, "raman_active": true, "kinetic_energy": "V 47%, O 43%", "motion": "shifts VO₄ groups"}, {"frequency_cm-1": 228, "symmetry": "A1 (∥ c)", "relative_intensity": 0, "raman_active": true, "kinetic_energy": "O 96%", "motion": "turns VO₄ groups"}, {"frequency_cm-1": 230, "symmetry": "B2", "relative_intensity": null, "raman_active": true, "kinetic_energy": "Ni 65%, O 22%"}, {"frequency_cm-1": 232, "symmetry": "E (⊥ c)", "relative_intensity": 0, "raman_active": true, "kinetic_energy": "O 47%, V 33%, Ni 20%"}, {"frequency_cm-1": 232, "symmetry": "B1", "relative_intensity": null, "raman_active": true, "kinetic_energy": "O 42%, V 37%, Ni 21%"}, {"frequency_cm-1": 233, "symmetry": "A2", "relative_intensity": null, "raman_active": false, "kinetic_energy": "O 54%, V 31%"}, {"frequency_cm-1": 236, "symmetry": "E (⊥ c)", "relative_intensity": 0, "raman_active": true, "kinetic_energy": "O 56%, V 23%, Ni 19%"}, {"frequency_cm-1": 241, "symmetry": "A2", "relative_intensity": null, "raman_active": false, "kinetic_energy": "V 50%, O 48%", "motion": "shifts VO₄ groups"}, {"frequency_cm-1": 249, "symmetry": "A1 (∥ c)", "relative_intensity": 4, "raman_active": true, "kinetic_energy": "O 59%, Ni 32%"}, {"frequency_cm-1": 256, "symmetry": "E (⊥ c)", "relative_intensity": 0, "raman_active": true, "kinetic_energy": "O 63%, Ni 32%"}, {"frequency_cm-1": 261, "symmetry": "E (⊥ c)", "relative_intensity": 0, "raman_active": true, "kinetic_energy": "O 68%, Ni 19%"}, {"frequency_cm-1": 263, "symmetry": "A2", "relative_intensity": null, "raman_active": false, "kinetic_energy": "O 79%"}, {"frequency_cm-1": 271, "symmetry": "B2", "relative_intensity": null, "raman_active": true, "kinetic_energy": "Ni 71%, O 26%"}, {"frequency_cm-1": 274, "symmetry": "E (⊥ c)", "relative_intensity": 14, "raman_active": true, "kinetic_energy": "Ni 44%, O 42%", "motion": "stretches Ni–O"}, {"frequency_cm-1": 277, "symmetry": "A1 (∥ c)", "relative_intensity": 0, "raman_active": true, "kinetic_energy": "Ni 41%, V 36%, O 22%", "motion": "stretches Ni–O"}, {"frequency_cm-1": 284, "symmetry": "B1", "relative_intensity": null, "raman_active": true, "kinetic_energy": "O 79%, V 19%"}, {"frequency_cm-1": 287, "symmetry": "E (⊥ c)", "relative_intensity": 0, "raman_active": true, "kinetic_energy": "O 56%, Ni 41%"}, {"frequency_cm-1": 300, "symmetry": "B1", "relative_intensity": null, "raman_active": true, "kinetic_energy": "O 53%, Ni 38%"}, {"frequency_cm-1": 302, "symmetry": "B2", "relative_intensity": null, "raman_active": true, "kinetic_energy": "O 76%, Ni 20%", "motion": "turns VO₄ groups"}, {"frequency_cm-1": 309, "symmetry": "B1", "relative_intensity": null, "raman_active": true, "kinetic_energy": "O 66%, Ni 34%", "motion": "stretches Ni–O"}, {"frequency_cm-1": 315, "symmetry": "E (⊥ c)", "relative_intensity": 0, "raman_active": true, "kinetic_energy": "O 75%, Ni 17%", "motion": "stretches Ni–O"}, {"frequency_cm-1": 318, "symmetry": "E (⊥ c)", "relative_intensity": 0, "raman_active": true, "kinetic_energy": "O 73%, Ni 16%"}, {"frequency_cm-1": 321, "symmetry": "A2", "relative_intensity": null, "raman_active": false, "kinetic_energy": "O 64%, Ni 26%", "motion": "stretches Ni–O"}, {"frequency_cm-1": 323, "symmetry": "B1", "relative_intensity": null, "raman_active": true, "kinetic_energy": "O 90%", "motion": "turns VO₄ groups"}, {"frequency_cm-1": 334, "symmetry": "A1 (∥ c)", "relative_intensity": 0, "raman_active": true, "kinetic_energy": "O 75%, V 15%"}, {"frequency_cm-1": 336, "symmetry": "A2", "relative_intensity": null, "raman_active": false, "kinetic_energy": "O 89%", "motion": "bends VO₄ groups"}, {"frequency_cm-1": 348, "symmetry": "E (⊥ c)", "relative_intensity": 3, "raman_active": true, "kinetic_energy": "O 89%", "motion": "bends VO₄ groups"}, {"frequency_cm-1": 356, "symmetry": "A1 (∥ c)", "relative_intensity": 2, "raman_active": true, "kinetic_energy": "O 87%", "motion": "bends VO₄ groups"}, {"frequency_cm-1": 356, "symmetry": "E (⊥ c)", "relative_intensity": 0, "raman_active": true, "kinetic_energy": "O 91%", "motion": "stretches Ni–O"}, {"frequency_cm-1": 356, "symmetry": "B2", "relative_intensity": null, "raman_active": true, "kinetic_energy": "O 76%, V 16%"}, {"frequency_cm-1": 368, "symmetry": "B2", "relative_intensity": null, "raman_active": true, "kinetic_energy": "O 87%", "motion": "bends VO₄ groups"}, {"frequency_cm-1": 370, "symmetry": "A1 (∥ c)", "relative_intensity": 3, "raman_active": true, "kinetic_energy": "O 89%", "motion": "bends VO₄ groups"}, {"frequency_cm-1": 376, "symmetry": "B1", "relative_intensity": null, "raman_active": true, "kinetic_energy": "O 97%", "motion": "bends VO₄ groups"}, {"frequency_cm-1": 376, "symmetry": "E (⊥ c)", "relative_intensity": 0, "raman_active": true, "kinetic_energy": "O 88%", "motion": "bends VO₄ groups"}, {"frequency_cm-1": 377, "symmetry": "A2", "relative_intensity": null, "raman_active": false, "kinetic_energy": "O 86%", "motion": "bends VO₄ groups"}, {"frequency_cm-1": 390, "symmetry": "B1", "relative_intensity": null, "raman_active": true, "kinetic_energy": "O 90%", "motion": "bends VO₄ groups"}, {"frequency_cm-1": 397, "symmetry": "E (⊥ c)", "relative_intensity": 0, "raman_active": true, "kinetic_energy": "O 89%", "motion": "bends VO₄ groups"}, {"frequency_cm-1": 397, "symmetry": "B2", "relative_intensity": null, "raman_active": true, "kinetic_energy": "O 89%", "motion": "bends VO₄ groups"}, {"frequency_cm-1": 398, "symmetry": "A1 (∥ c)", "relative_intensity": 0, "raman_active": true, "kinetic_energy": "O 92%", "motion": "bends VO₄ groups"}, {"frequency_cm-1": 402, "symmetry": "E (⊥ c)", "relative_intensity": 6, "raman_active": true, "kinetic_energy": "O 79%", "motion": "bends VO₄ groups"}, {"frequency_cm-1": 403, "symmetry": "A1 (∥ c)", "relative_intensity": 2, "raman_active": true, "kinetic_energy": "O 72%, V 18%", "motion": "bends VO₄ groups"}, {"frequency_cm-1": 407, "symmetry": "E (⊥ c)", "relative_intensity": 0, "raman_active": true, "kinetic_energy": "O 86%", "motion": "bends VO₄ groups"}, {"frequency_cm-1": 409, "symmetry": "A2", "relative_intensity": null, "raman_active": false, "kinetic_energy": "O 87%", "motion": "bends VO₄ groups"}, {"frequency_cm-1": 418, "symmetry": "B2", "relative_intensity": null, "raman_active": true, "kinetic_energy": "O 96%", "motion": "bends VO₄ groups"}, {"frequency_cm-1": 419, "symmetry": "E (⊥ c)", "relative_intensity": 0, "raman_active": true, "kinetic_energy": "O 92%", "motion": "bends VO₄ groups"}, {"frequency_cm-1": 426, "symmetry": "A2", "relative_intensity": null, "raman_active": false, "kinetic_energy": "O 77%", "motion": "bends VO₄ groups"}, {"frequency_cm-1": 428, "symmetry": "B2", "relative_intensity": null, "raman_active": true, "kinetic_energy": "O 90%", "motion": "bends VO₄ groups"}, {"frequency_cm-1": 436, "symmetry": "E (⊥ c)", "relative_intensity": 0, "raman_active": true, "kinetic_energy": "O 84%", "motion": "bends VO₄ groups"}, {"frequency_cm-1": 440, "symmetry": "B1", "relative_intensity": null, "raman_active": true, "kinetic_energy": "O 93%", "motion": "bends VO₄ groups"}, {"frequency_cm-1": 442, "symmetry": "E (⊥ c)", "relative_intensity": 0, "raman_active": true, "kinetic_energy": "O 83%", "motion": "bends VO₄ groups"}, {"frequency_cm-1": 443, "symmetry": "B2", "relative_intensity": null, "raman_active": true, "kinetic_energy": "O 84%", "motion": "bends VO₄ groups"}, {"frequency_cm-1": 445, "symmetry": "A1 (∥ c)", "relative_intensity": 0, "raman_active": true, "kinetic_energy": "O 93%", "motion": "bends VO₄ groups"}, {"frequency_cm-1": 448, "symmetry": "A2", "relative_intensity": null, "raman_active": false, "kinetic_energy": "O 93%", "motion": "bends VO₄ groups"}, {"frequency_cm-1": 459, "symmetry": "E (⊥ c)", "relative_intensity": 0, "raman_active": true, "kinetic_energy": "O 84%", "motion": "bends VO₄ groups"}, {"frequency_cm-1": 474, "symmetry": "B1", "relative_intensity": null, "raman_active": true, "kinetic_energy": "O 86%", "motion": "bends VO₄ groups"}, {"frequency_cm-1": 749, "symmetry": "B2", "relative_intensity": null, "raman_active": true, "kinetic_energy": "O 65%, V 35%", "motion": "stretches V–O antisymmetrically"}, {"frequency_cm-1": 757, "symmetry": "A1 (∥ c)", "relative_intensity": 42, "raman_active": true, "kinetic_energy": "O 65%, V 35%", "motion": "stretches V–O antisymmetrically"}, {"frequency_cm-1": 761, "symmetry": "B1", "relative_intensity": null, "raman_active": true, "kinetic_energy": "O 65%, V 35%", "motion": "stretches V–O antisymmetrically"}, {"frequency_cm-1": 762, "symmetry": "E (⊥ c)", "relative_intensity": 0, "raman_active": true, "kinetic_energy": "O 69%, V 31%", "motion": "stretches V–O antisymmetrically"}, {"frequency_cm-1": 763, "symmetry": "B2", "relative_intensity": null, "raman_active": true, "kinetic_energy": "O 70%, V 30%", "motion": "stretches V–O antisymmetrically"}, {"frequency_cm-1": 771, "symmetry": "E (⊥ c)", "relative_intensity": 100, "raman_active": true, "kinetic_energy": "O 71%, V 29%", "motion": "stretches V–O antisymmetrically"}, {"frequency_cm-1": 774, "symmetry": "A2", "relative_intensity": null, "raman_active": false, "kinetic_energy": "O 64%, V 36%", "motion": "stretches V–O antisymmetrically"}, {"frequency_cm-1": 784, "symmetry": "A1 (∥ c)", "relative_intensity": 25, "raman_active": true, "kinetic_energy": "O 67%, V 33%", "motion": "stretches V–O antisymmetrically"}, {"frequency_cm-1": 788, "symmetry": "A2", "relative_intensity": null, "raman_active": false, "kinetic_energy": "O 67%, V 33%", "motion": "stretches V–O antisymmetrically"}, {"frequency_cm-1": 793, "symmetry": "E (⊥ c)", "relative_intensity": 11, "raman_active": true, "kinetic_energy": "O 70%, V 30%", "motion": "stretches V–O antisymmetrically"}, {"frequency_cm-1": 802, "symmetry": "A1 (∥ c)", "relative_intensity": 0, "raman_active": true, "kinetic_energy": "O 76%, V 24%", "motion": "stretches V–O antisymmetrically"}, {"frequency_cm-1": 802, "symmetry": "B1", "relative_intensity": null, "raman_active": true, "kinetic_energy": "O 70%, V 30%", "motion": "stretches V–O antisymmetrically"}, {"frequency_cm-1": 802, "symmetry": "E (⊥ c)", "relative_intensity": 0, "raman_active": true, "kinetic_energy": "O 68%, V 32%", "motion": "stretches V–O antisymmetrically"}, {"frequency_cm-1": 833, "symmetry": "E (⊥ c)", "relative_intensity": 0, "raman_active": true, "kinetic_energy": "O 86%", "motion": "stretches V–O"}, {"frequency_cm-1": 837, "symmetry": "E (⊥ c)", "relative_intensity": 18, "raman_active": true, "kinetic_energy": "O 83%, V 16%", "motion": "stretches V–O"}, {"frequency_cm-1": 838, "symmetry": "B1", "relative_intensity": null, "raman_active": true, "kinetic_energy": "O 95%", "motion": "stretches V–O"}, {"frequency_cm-1": 841, "symmetry": "B2", "relative_intensity": null, "raman_active": true, "kinetic_energy": "O 93%", "motion": "stretches V–O"}, {"frequency_cm-1": 845, "symmetry": "A2", "relative_intensity": null, "raman_active": false, "kinetic_energy": "O 96%", "motion": "stretches V–O"}, {"frequency_cm-1": 879, "symmetry": "A1 (∥ c)", "relative_intensity": 0, "raman_active": true, "kinetic_energy": "O 91%", "motion": "stretches V–O"}, {"frequency_cm-1": 886, "symmetry": "E (⊥ c)", "relative_intensity": 0, "raman_active": true, "kinetic_energy": "O 79%, V 21%", "motion": "stretches V–O"}, {"frequency_cm-1": 888, "symmetry": "E (⊥ c)", "relative_intensity": 5, "raman_active": true, "kinetic_energy": "O 79%, V 20%", "motion": "stretches V–O"}, {"frequency_cm-1": 892, "symmetry": "B2", "relative_intensity": null, "raman_active": true, "kinetic_energy": "O 73%, V 26%", "motion": "stretches V–O antisymmetrically"}, {"frequency_cm-1": 907, "symmetry": "B1", "relative_intensity": null, "raman_active": true, "kinetic_energy": "O 71%, V 29%", "motion": "stretches V–O antisymmetrically"}, {"frequency_cm-1": 934, "symmetry": "A2", "relative_intensity": null, "raman_active": false, "kinetic_energy": "O 75%, V 25%", "motion": "stretches V–O antisymmetrically"}]}, "structure": {"cell": {"a": 12.179, "c": 8.335}, "sites": [["Sr", "8a", 0, 0, 0], ["Ni", "16b", 0.1666, 0.17, 0.2809], ["V", "16b", 0.0797, 0.2592, 0.9097], ["O", "16b", 0.0037, 0.3521, 0.5035], ["O", "16b", 0.0015, 0.171, 0.3088], ["O", "16b", 0.1605, 0.3314, 0.7741], ["O", "16b", 0.1573, 0.1795, 0.0401]], "relaxed_in": "r²SCAN+U (U = 2.4 eV on Ni and 1 eV on V)", "starting_structure": "a measured one from the Crystallography Open Database"}, "ground_state": {"method": "r²SCAN+U", "program": "dft", "energy_above_hull_meV_per_atom": 0, "magnetic_order": "antiferromagnetic"}, "notes_on_the_results": {"notes": ["The Born charges, as means over directions and each element's atoms, are 2.74 for Sr, 2.34 for Ni, 3.82 for V and −1.88 for O. A line's dipole needn't follow from the mean Born charges, since their principal values run from −3.67 to −0.95 for O."]}, "run_times": {"this_property": ["r²SCAN+U finite-difference Γ-point phonons with their ground state (52 atoms, 3×3×3 k-mesh, spin-polarised): 63 min on 16 vCPUs (AMD EPYC).", "r²SCAN+U single point with Berry-phase polarisation, 40 runs (52 atoms, 3×3×3 k-mesh, spin-polarised): 41 to 87 s each on 16 vCPUs (AMD EPYC), summing to 44 min.", "HSE06 single point (52 atoms, 4 k-points, spin-polarised): 92 s on 16 vCPUs (AMD EPYC).", "HSE06 DFPT permittivity and Born charges with their ground state (52 atoms, 4 k-points, further k-points of its own for the field's response, spin-polarised): 11 min on 32 vCPUs (AMD EPYC).", "Together these used 35 vCPU-hours."]}}